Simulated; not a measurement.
{"formula": "Sr4Ce3NpN8", "space_group": "R-3m", "property": "band gap", "method": {"name": "HSE06, without phonons or spin–orbit coupling", "program": "dft", "known_error": "We have no test on such magnets, and in our tests on four magnetic dioxides of actinides HSE06 missed the measured gap by 0.3 eV on average."}, "notes": ["Whether the gap is direct is left open, since the calculated cell is nearly 4 copies of a smaller one, whose bands it folds together.", "Spin–orbit coupling, which is left out, splits the 5f bands of neptunium, and may change this gap markedly.", "HSE06 with spin–orbit coupling isn't set up here for magnets.", "The remaining notes are on the crystal's structure and ground state.", "A partly filled 5f shell has several states in r²SCAN, and a calculation can end in one that is up to 0.1 eV per atom above the lowest, with another gap and another ranking of the magnetic orders.", "The ground state's moments on neptunium are the spins alone, without the orbital moments that spin–orbit coupling brings. The real moments on neptunium, and their order, may be quite different, or they may vanish.", "r²SCAN puts the filled 5f levels of neptunium too high and the empty ones too low, so the real gap may be much wider than r²SCAN's.", "The ground state's two gaps alone don't show whether spin–orbit coupling has inverted the bands.", "r²SCAN can choose the wrong magnetic order, or give one to a crystal that really has none."], "caution": "Some of these results are doubtful; see the notes after them.", "structure": {"cell": {"a": 7.249, "c": 17.963}, "sites": [["Sr", "3a", 0, 0, 0], ["Sr", "9e", 0.5, 0, 0], ["Ce", "9d", 0.5, 0, 0.5], ["Np", "3b", 0, 0, 0.5], ["N", "6c", 0, 0, 0.2353], ["N", "18h", 0.1638, 0.8362, 0.5688]], "relaxed_in": "r²SCAN", "starting_structure": "a calculated one from the Alexandria database"}, "values": {"band_gap_eV": 1.18, "gap_type": null, "least_direct_gap_eV": null, "band_gap_with_spin_orbit_eV": null}, "ground_state": {"method": "r²SCAN", "program": "dft", "energy_above_hull_meV_per_atom": 8, "band_gap_eV": 0.47, "band_gap_with_spin_orbit_eV": 0.32, "magnetic_order": "ferromagnetic"}, "notes_on_the_results": {"notes": ["HSE06's state is the lower of two that were found with the d or f orbitals filled differently, by 44 meV per atom."]}, "run_times": {"this_property": ["HSE06 single point with band energies, 2 runs (16 atoms, 3×3×3 k-mesh, bands at 4 k-points, spin-polarised): 2.8 to 3.9 min each on 16 vCPUs (Intel Xeon).", "PBEsol+U single point, 6 runs (16 atoms, 2×2×2 k-mesh, spin-polarised): 14 s to 2.8 min each on 4 vCPUs (Intel Xeon), summing to 10 min.", "PBEsol+U search for the lowest filling of the orbitals (16 atoms, 2×2×2 k-mesh, spin-polarised, light settings): 22 s on 4 vCPUs (Intel Xeon).", "Together these used 2.5 vCPU-hours."]}}